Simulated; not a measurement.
{"material": "amorphous Al₆₅Si₃₅ oxynitride with 25% N", "family": "silicate glasses and oxynitrides", "design": {"base": "Si", "second": "Al", "second_percent": 65, "third": null, "third_percent": 0, "fourth": null, "fourth_percent": 0, "nitrogen": 25}, "nominal_atomic_percent": {"Al": 26.12, "N": 14.96, "O": 44.87, "Si": 14.06}, "method": "One cell of this glass, which learned potentials quenched from the melt and DFT then relaxed. One cell's values scatter about the glass's. Springs kept the hot anions from pairing. So fast a quench leaves more disorder than a real glass has, and the composition may really crystallise or unmix. VASP then calculated the cells in r²SCAN+rVV10 at one k-point, without spin. A cell counts as relaxed if no force is over 0.15 eV/Å. A learned potential proposes how the ions follow a strain or a field, and directions in which it slides are pinned. That can leave one cell's modulus a fifth too high. The moduli are Voigt's averages, an upper bound. Neighbours are counted within 1.32 times the cation's usual distance to its three nearest anions, and their means are over the cations. The mean bond length averages each kind of bond's median. The formation energy is from the elements' crystals and molecules, whose runs had their own cutoff and k-meshes, with no correction. The electrons' responses are plain r²SCAN's. The spectrum is of independent electrons on a finer mesh, with the empty bands raised by HSE06's shift. Tauc's line is fitted where α is 30,000 to 200,000 per cm, and no gap is given where it ends well below the cells' lowest transitions. The index is at 633 nm, from ε∞ in a finite field, with that spectrum's dispersion.", "check_against_measurements": {"summary": "Against measurements on dense films and bulk glasses of oxides and oxynitrides, this method's mean error, and its root-mean-square error in a change, were: density 1% low and 5% (45 cases); Young's modulus 18% low and 21% (29 cases); index 1% high and 3% (34 cases); dielectric constant κ 3% low and 37% (76 cases); Tauc gap 13% low and 23% (31 cases, and 1 with no value). Over amorphous materials of all sorts, they were 1% high and 2% for 50 bond lengths, and 1% high and 13% for 53 coordination numbers. No formation energy or thermal conductivity was compared.", "properties": {"density": {"bar": "met", "least_change_taken_as_resolved": "12%"}, "Young's modulus": {"bar": "missed, with an error in a change of 21% (23% among films), against a bar of 11% and 64% for predicting no change", "least_change_taken_as_resolved": "26%"}, "refractive index": {"bar": "missed, with an error in a change of 4.1% among films, against a bar of 3.5% and 19% for predicting no change", "least_change_taken_as_resolved": "7%"}, "dielectric constant κ": {"bar": "missed, with an error in a change of 37% (45% among films), against a bar of 15% and 90% for predicting no change", "least_change_taken_as_resolved": "45%"}, "Tauc gap": {"bar": "missed, with an error in a change of 23%, against a bar of 9% and 39% for predicting no change", "least_change_taken_as_resolved": "26%"}, "mean bond length": {"bar": "missed, with an error in a change of 2.7% among films, against a bar of 2% and 22% for predicting no change", "least_change_taken_as_resolved": "4%"}, "mean coordination number": {"bar": "missed, with an error in a change of 13% (15% among films), against a bar of 10% and 69% for predicting no change", "least_change_taken_as_resolved": "17%"}}}, "atoms_in_the_cell": {"Al": 27, "N": 15, "O": 46, "Si": 14}, "density_g_per_cm3": 3.044, "youngs_modulus_gpa": 181.387, "mean_coordination": 4.39, "mean_bond_length_angstrom": 1.781, "formation_energy_ev_per_atom": -2.61, "bulk_modulus_gpa": 124.525, "shear_modulus_gpa": 72.137, "failures": [], "structure_from_the_learned_potential": {"cubic_cell_side_angstrom": 10.427, "positions_angstrom": {"Al": [[5.241, 6.059, 3.072], [9.605, 7.54, 2.199], [2.715, 4.842, 3.175], [2.879, 10.4, 4.56], [7.798, 0.677, 4.114], [1.887, 7.618, 3.812], [4.809, 8.776, 10.109], [9.872, 8.527, 4.681], [8.102, 5.907, 4.329], [7.373, 7.992, 6.737], [9.252, 3.551, 5.957], [5.043, 5.78, 8.861], [4.587, 1.482, 3.204], [4.173, 7.808, 6.464], [2.796, 4.485, 8.422], [0.191, 5.242, 8.321], [5.378, 0.079, 5.749], [3.171, 6.593, 0.898], [9.526, 3.254, 2.957], [7.246, 7.569, 10.109], [0.535, 5.533, 5.562], [4.265, 3.717, 0.934], [6.905, 3.552, 2.77], [0.81, 2.021, 7.735], [3.266, 5.413, 5.778], [1.677, 2.052, 2.152], [7.135, 1.574, 7.43]], "N": [[2.854, 6.236, 9.566], [7.245, 6.454, 5.808], [6.766, 5.196, 8.263], [1.884, 5.669, 7.18], [0.275, 7.095, 8.624], [9.239, 4.382, 9.647], [5.3, 1.91, 7.564], [9.407, 4.528, 4.36], [1.191, 3.569, 8.841], [2.805, 8.375, 7.638], [6.929, 2.681, 9.56], [10.375, 2.094, 6.124], [4.683, 6.103, 6.996], [3.883, 10.125, 9.365], [4.374, 4.096, 9.417]], "O": [[1.242, 10.283, 5.102], [3.667, 10.301, 6.262], [2.73, 3.554, 1.936], [3.458, 3.681, 6.648], [3.214, 7.221, 5.08], [2.099, 1.01, 0.793], [2.881, 9.057, 3.357], [5.772, 8.838, 6.467], [9.861, 5.978, 1.458], [7.29, 10.249, 2.682], [7.88, 0.282, 8.265], [10.04, 9.612, 8.923], [0.406, 8.467, 3.011], [7.953, 2.352, 3.589], [10.006, 1.739, 9.198], [8.538, 8.357, 1.032], [4.503, 5.457, 1.489], [6.787, 5.238, 3.273], [9.789, 4.981, 6.824], [5.327, 7.8, 3.036], [8.143, 3.059, 7.289], [9.147, 8.529, 6.496], [8.667, 7.482, 3.728], [1.907, 0.749, 7.94], [5.553, 7.352, 9.477], [4.446, 0.099, 1.683], [7.401, 6.017, 0.446], [0.606, 7.221, 5.087], [6.019, 3.988, 5.873], [7.041, 0.722, 5.723], [6.455, 9.216, 0.292], [4.203, 5.068, 4.106], [1.821, 4.749, 4.66], [5.367, 2.854, 2.3], [2.83, 1.39, 3.435], [3.853, 8.245, 1.093], [4.432, 2.005, 0.052], [4.876, 10.207, 3.972], [4.849, 1.929, 4.965], [2.259, 6.42, 2.456], [8.026, 7.888, 8.516], [8.585, 0.436, 0.457], [0.294, 1.924, 3.426], [8.308, 3.869, 1.697], [0.236, 2.961, 1.215], [9.343, 10.379, 4.504]], "Si": [[5.316, 2.659, 9.146], [9.625, 8.255, 8.121], [9.045, 0.392, 9.335], [0.167, 1.022, 4.864], [7.702, 3.905, 8.734], [8.699, 5.15, 0.724], [6.248, 5.431, 6.66], [4.353, 9.028, 2.617], [4.836, 2.918, 6.253], [7.691, 9.76, 1.23], [3.566, 0.637, 0.304], [0.031, 3.137, 10.032], [1.994, 7.039, 8.281], [2.996, 10.024, 7.868]]}}, "structure_relaxed_by_dft": {"cubic_cell_side_angstrom": 10.409, "positions_angstrom": {"Al": [[5.24, 6.04, 3.071], [9.6, 7.542, 2.182], [2.712, 4.824, 3.171], [2.865, 10.379, 4.554], [7.78, 0.667, 4.09], [1.88, 7.607, 3.802], [4.804, 8.755, 10.091], [9.86, 8.522, 4.662], [8.091, 5.902, 4.308], [7.358, 7.99, 6.713], [9.213, 3.539, 5.955], [5.034, 5.774, 8.844], [4.586, 1.479, 3.198], [4.153, 7.792, 6.444], [2.797, 4.481, 8.395], [0.2, 5.233, 8.308], [5.359, 0.064, 5.715], [3.161, 6.586, 0.901], [9.519, 3.254, 2.959], [7.237, 7.562, 10.085], [0.516, 5.505, 5.54], [4.244, 3.711, 0.928], [6.896, 3.534, 2.747], [0.807, 2.028, 7.722], [3.252, 5.396, 5.761], [1.668, 2.037, 2.157], [7.13, 1.537, 7.353]], "N": [[2.851, 6.236, 9.549], [7.236, 6.449, 5.792], [6.757, 5.182, 8.245], [1.877, 5.662, 7.168], [0.266, 7.084, 8.612], [9.229, 4.38, 9.638], [5.317, 1.914, 7.566], [9.403, 4.528, 4.361], [1.195, 3.57, 8.832], [2.781, 8.364, 7.606], [6.907, 2.728, 9.644], [10.341, 2.083, 6.117], [4.669, 6.087, 6.979], [3.871, 10.098, 9.347], [4.364, 4.095, 9.396]], "O": [[1.232, 10.247, 5.103], [3.657, 10.286, 6.245], [2.714, 3.541, 1.936], [3.454, 3.669, 6.641], [3.198, 7.204, 5.066], [2.078, 0.991, 0.797], [2.884, 9.039, 3.355], [5.75, 8.819, 6.451], [9.863, 5.976, 1.455], [7.261, 10.213, 2.677], [7.838, 0.3, 8.289], [10.026, 9.611, 8.896], [0.416, 8.47, 2.997], [7.943, 2.341, 3.582], [9.985, 1.749, 9.178], [8.534, 8.348, 1.01], [4.485, 5.447, 1.493], [6.782, 5.219, 3.26], [9.782, 4.949, 6.823], [5.342, 7.782, 3.028], [8.118, 3.032, 7.304], [9.137, 8.532, 6.474], [8.653, 7.478, 3.703], [1.911, 0.766, 7.923], [5.549, 7.338, 9.459], [4.439, 0.103, 1.678], [7.396, 6.021, 0.456], [0.591, 7.194, 5.06], [6.016, 3.981, 5.859], [7.031, 0.695, 5.702], [6.45, 9.211, 0.274], [4.198, 5.057, 4.108], [1.818, 4.728, 4.654], [5.348, 2.85, 2.293], [2.827, 1.386, 3.435], [3.853, 8.231, 1.098], [4.398, 2.003, 0.046], [4.882, 10.182, 3.955], [4.853, 1.907, 4.963], [2.253, 6.403, 2.455], [8.007, 7.886, 8.49], [8.589, 0.448, 0.474], [0.291, 1.912, 3.421], [8.311, 3.868, 1.703], [0.24, 2.956, 1.219], [9.322, 10.353, 4.483]], "Si": [[5.319, 2.657, 9.15], [9.608, 8.247, 8.101], [9.032, 0.405, 9.329], [0.16, 1.011, 4.86], [7.683, 3.894, 8.75], [8.694, 5.146, 0.726], [6.239, 5.428, 6.642], [4.361, 9.014, 2.614], [4.837, 2.907, 6.25], [7.679, 9.746, 1.222], [3.548, 0.628, 0.3], [0.037, 3.142, 10.019], [1.985, 7.031, 8.27], [2.986, 10.008, 7.855]]}}, "run_times": ["melt and quench on the learned potential PET-MAD-S 1.6 (with VASP's single points, to correct its pressure), 6 runs (97 to 102 atoms): 2,917 to 7,733 s each on 4 vCPUs (AMD EPYC, Intel Xeon).", "r²SCAN+rVV10 relaxation in VASP, 6 runs (97 to 102 atoms): 268 to 480 s each on 16 vCPUs (AMD EPYC).", "r²SCAN response to a field in VASP, 4 runs (97 to 102 atoms): 329 to 1,133 s each on 16 vCPUs (AMD EPYC, Intel Xeon).", "r²SCAN+rVV10 force constants in VASP, 4 runs (97 to 102 atoms): 295 to 865 s each on 16 vCPUs (AMD EPYC, Intel Xeon).", "r²SCAN+rVV10 elastic constants in VASP, 6 runs (97 to 102 atoms): 482 to 789 s each on 16 vCPUs (AMD EPYC, Intel Xeon).", "HSE06 levels in VASP, 4 runs (97 to 102 atoms): 80 to 157 s each on 16 vCPUs (AMD EPYC, Intel Xeon).", "r²SCAN optical spectrum in VASP, 4 runs (97 to 102 atoms): 355 to 899 s each on 16 vCPUs (AMD EPYC)."]}